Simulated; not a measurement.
{"formula": "LaTa3O9", "space_group": "Pnma", "property": "surface energy and band edges", "of": {"face": "(0 1 0)", "termination": "half a plane of LaO3, with 2 O at 1.69 Å beneath it as cut"}, "method": {"name": "r²SCAN on a slab, with HSE06 for the band edges that are marked so", "program": "dft", "known_error": "In our tests on ten faces, ionisation energies were on average 0.4 eV off in HSE06 and 0.8 in r²SCAN, and up to 1.1 and 1.7 too low (MgO), and seven faces' affinities 0.3 and 0.4 eV off on average, and up to 0.9 and 1.2; the surface energy is untested."}, "notes": ["Those differ slightly, which adds to the error of any difference between the runs, and can by itself fail a check.", "The cut leaves half of one plane on each side, and a face that ends in a whole plane can have very different values.", "The cut breaks 7.3 La–O (2.46 to 2.54 Å) and 7.3 Ta–O (1.95 to 1.98 Å) bonds per nm², for the two new faces together.", "The slab is bare and stoichiometric. A learned potential (PET-OMat) chose its cut and starting positions, from which r²SCAN relaxed it, with its middle held. A reconstruction may have been missed.", "The values leave out spin–orbit coupling.", "The remaining notes are on the crystal's structure and ground state.", "In a wide-gap oxide of Ti, V, Nb, Ta, Mo or W, the gap in r²SCAN is typically 0 to 15% below the measured edge of absorption, by our tests."], "caution": "Some of these results are doubtful; see the notes after them.", "values": {"surface_energy_J_per_m2": 1.34, "ionisation_energy_eV": 6.58, "electron_affinity_eV": 3.28, "ionisation_energy_hse06_eV": 7.32, "electron_affinity_hse06_eV": 2.99, "gap_at_face_eV": 3.3, "tensile_surface_stress_averaged_over_directions_N_per_m": 1.4, "outer_atoms_move_out_from_slab_middle_A": {"La": -0.1, "O": {"least": -0.13, "greatest": 0.06}}}, "structure": {"cell": {"a": 6.589, "b": 7.685, "c": 12.528}, "sites": [["La", "4c", 0.0486, 0.25, 0.5231], ["Ta", "4a", 0, 0, 0], ["Ta", "8d", 0.2188, 0.0022, 0.2836], ["O", "4c", 0.1918, 0.25, 0.3186], ["O", "4c", 0.2938, 0.25, 0.7959], ["O", "4c", 0.4364, 0.25, 0.5204], ["O", "8d", 0.0271, 0.0327, 0.1565], ["O", "8d", 0.0899, 0.017, 0.6657], ["O", "8d", 0.2165, 0.5278, 0.4568]], "relaxed_in": "r²SCAN", "starting_structure": "a measured one from the Crystallography Open Database", "slab": {"atoms": 156, "thickness_A": 23.1, "surface_cell": {"a": 6.59, "b": 12.53, "gamma": 90.0}}}, "ground_state": {"method": "r²SCAN", "program": "dft", "energy_above_hull_meV_per_atom": 0, "magnetic_order": "none"}, "notes_on_the_results": {"notes": ["The surface stress isn't converged with thickness: a thinner slab gives 1.9 N/m."]}, "run_times": {"this_property": ["The learned potential PET-OMat, first guess at the structure, which DFT may not use (52 atoms): 10 s on 4 vCPUs (AMD EPYC).", "The learned potential PET-OMat, screening and relaxations of candidate slabs, 4 runs: from 3.1 min (at most 128 atoms, 1 face) to 11 min (at most 200 atoms, 7 faces) on 16 vCPUs (AMD EPYC), summing to 30 min.", "r²SCAN single point, 16 runs: from 13 s (52 atoms, 24 k-points) to 8.2 min (156 atoms, 40 k-points, cell with vacuum) on 16 vCPUs (AMD EPYC), summing to 23 min.", "r²SCAN single point (52 atoms, 4 k-points, cell with vacuum): 27 s on 4 vCPUs (AMD EPYC).", "r²SCAN relaxation in a fixed cell, 6 runs (cell with vacuum): from 30 s (52 atoms, 9 k-points, 8 steps) to 4.2 min (156 atoms, 6 k-points, 9 steps) on 16 vCPUs (AMD EPYC), summing to 14 min.", "r²SCAN single point with band energies, 3 runs (cell with vacuum): from 1.9 min (104 atoms, 12 k-points, bands at 16 k-points) to 4.8 min (156 atoms, 8 k-points, bands at 14 k-points) on 16 vCPUs (AMD EPYC), summing to 11 min.", "r²SCAN single point with band energies, 2 runs (52 atoms, bands at 1 k-point): 26 s (8 k-points) and 28 s (18 k-points) on 4 vCPUs (AMD EPYC).", "HSE06 single point (52 atoms, 8 k-points): 30 s on 16 vCPUs (AMD EPYC).", "HSE06 single point (104 atoms, 2 k-points, cell with vacuum): 29 min on 32 vCPUs (AMD EPYC).", "HSE06 single point, 2 runs (cell with vacuum): 9.0 min (52 atoms, 4 k-points) and 44 min (104 atoms, 2 k-points) on 16 vCPUs (AMD EPYC).", "Together these used 51 vCPU-hours.", "These runs were for 5 cuts of its faces together."]}}